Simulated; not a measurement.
{"material": "amorphous SiO₂/largely crystalline HfO₂ with an oxide layer of Ca, at 3.6×10¹⁴ cations/cm²", "family": "thinner and thicker dipole layers between amorphous silica and largely crystalline hafnia", "design": {"dopant": "Ca", "codopant": null, "share": 50, "cations": 4}, "added_cations_1e14_per_cm2": {"Ca": 3.63}, "method": "Learned potentials made this structure. NEP89 quenched the two films, and PET-MAD relaxed them, and then, with every mass set to 25 u, melted the middle of the stack at 5000 K, held it at 3200 K for 4.5 ps, cooled it to 1400 K in 9 ps and then to 100 K, and relaxed it. r²SCAN at 500 eV (PAW, Γ point, dipole correction) then relaxed it for up to 12 steps, towards 0.12 eV/Å. Atoms tagged 0 stayed where the potentials put them, and those tagged 2 moved as one body. The undoped stacks' and crystalline oxides' values were calculated beforehand in the DFT code, with the same PAW files. A threshold shift is the vacuum step of a blank, which is the same stack with a layer of HfO₂, less this stack's. The blank's layer has as many cations as this one. What HSE06 adds to the blank is taken from a blank with eight. No cell was tested for whether bonds still join the silica to the hafnia.", "check_against_measurements": "At this dose the method failed its check. With La, Al and Y, mean shifts from the blank were 0.165 V off, where predicting no shift gives 0.166, though the three came out in the measured order. From the stack with no layer, which wasn't the check's zero, they were 0.05 V off. The measured values were interpolated or scaled from other doses, and the other elements and quantities are unchecked at this one. No measured shift was compared for Ca.", "limits": "There is no silicon channel, gate metal or fixed charge, and the layer was put at the interface by hand. The potentials have no explicit long-range electrostatics. PET-MAD's energies favour large dipoles more than r²SCAN's do, so it probably exaggerates differences between layers. The slab's free faces can set its gap. The melt's height is fixed by an assumed volume for each oxide, which the added thickness mostly repeats.", "note": "This is one small glass. Its step scatters from glass to glass by 0.6 to 1.2 V, depending on the layer, so only the mean of many is a prediction. A state's shares are as the DFT code divides it among the atoms, and another division would give other shares.", "zero_of_the_shifts": "The blank only adds HfO₂ to HfO₂, which should shift nothing, yet its vacuum step lies 0.21 ± 0.05 V from that of the stack with no layer, for an unknown cause. So the zero of these shifts is unsure by about that much, and those from the blank were mostly more negative than the measured ones.", "threshold_shift_of_all_cells_V": {"mean": -0.455, "standard_error": 0.08, "cells": 128, "mean_from_the_stack_with_no_layer": -0.241}, "r2SCAN": {"vacuum_step_hafnia_less_silica_eV": -1.686, "slab_gap_eV": 3.366, "highest_filled_state_shares": {"O": 0.94, "Si": 0.03, "Hf": 0.0, "Ca": 0.02}, "lowest_empty_state_shares": {"O": 0.49, "Si": 0.01, "Hf": 0.48, "Ca": 0.02}, "threshold_shift_V": 0.567, "largest_force_left_eV_per_angstrom": 0.083, "dopants": {"Ca": {"effective_coordination_number": 5.03, "oxygen_bond_angstrom": 2.355, "share_of_its_oxygens_on_Si": 0.59, "share_of_its_oxygens_on_Hf": 0.59}}, "Si_O_Si_bridges": 43, "oxygens_on_one_Si": 10, "O_O_bonds": 0}, "HSE06_on_that_structure": {"vacuum_step_hafnia_less_silica_eV": -1.825, "slab_gap_eV": 4.429}, "structure_from_the_learned_potentials": {"cell_angstrom": [10.5, 10.5, 27.0], "elements": "O O O O Si O O Si O O O Si O O Si O O Si O O O O O O O O O O Si O Si O Si O O Si O Si O O O O Si O Si O O Si O O Si Si Si O O Si O O O O O Si Si O Si Si O Si Si Si O O O O O O O O O O O Hf Hf O Hf Hf O O O O O O O O O O O O O Hf O Hf O Hf O O O Hf O O O O Hf O O O O O Hf O Hf O Hf Hf Hf Hf Hf Hf Hf Hf O O O Hf Hf O O Hf O O O Hf O Hf Ca Ca O Ca Ca O O O", "tags": "10111101010011110011001101001001100010001001010101010111000000010100100111211111222121211122212122222212121112221111221211211111212212222222111211111111", "positions_angstrom": [[1.056, 1.9, 9.774], [8.316, 8.392, 5.299], [5.882, 3.807, 10.99], [2.431, 9.719, 13.468], [9.705, 0.575, 12.275], [8.253, 4.895, 12.236], [6.318, 6.711, 5.121], [4.885, 2.495, 11.457], [1.421, 1.264, 5.375], [6.398, 0.012, 10.193], [6.534, 1.057, 5.8], [5.37, 5.598, 5.812], [3.966, 9.62, 10.001], [4.335, 5.307, 9.557], [9.291, 7.828, 13.573], [9.601, 1.989, 11.545], [9.181, 1.003, 5.441], [1.27, 0.757, 8.672], [8.268, 10.321, 12.038], [9.46, 3.505, 9.487], [0.269, 9.429, 5.575], [5.67, 9.144, 5.607], [8.524, 7.522, 12.142], [3.076, 7.461, 8.834], [2.613, 5.385, 7.416], [6.769, 6.272, 10.499], [7.86, 4.992, 7.977], [8.038, 2.604, 7.158], [5.464, 5.352, 10.726], [3.978, 0.631, 5.576], [2.709, 4.539, 6.031], [9.274, 6.091, 10.001], [2.648, 8.737, 9.751], [3.137, 3.019, 6.329], [5.168, 0.045, 7.873], [8.206, 8.943, 8.2], [1.459, 9.716, 9.223], [0.126, 0.5, 5.958], [1.202, 4.577, 5.439], [2.591, 0.856, 7.745], [3.658, 3.222, 12.133], [9.595, 8.329, 7.621], [6.825, 8.054, 5.882], [4.76, 5.994, 12.06], [2.78, 1.459, 6.244], [4.534, 1.695, 10.057], [8.992, 4.563, 5.637], [8.233, 6.145, 11.263], [10.44, 6.802, 5.647], [5.804, 1.768, 12.599], [10.389, 5.257, 6.12], [1.39, 9.065, 12.41], [3.793, 6.082, 8.256], [0.457, 10.212, 11.726], [0.659, 4.04, 11.47], [7.256, 9.468, 11.066], [3.939, 5.173, 5.144], [8.042, 10.459, 7.634], [7.034, 8.044, 7.511], [0.086, 0.824, 7.571], [4.993, 6.322, 7.213], [9.786, 8.22, 6.006], [7.77, 4.099, 6.627], [8.114, 8.793, 9.824], [9.235, 4.966, 8.846], [4.987, 0.254, 9.473], [6.305, 4.276, 5.969], [5.329, 0.082, 6.25], [0.015, 2.917, 10.559], [7.97, 1.132, 6.522], [10.423, 5.112, 7.754], [2.155, 8.208, 11.235], [1.638, 4.744, 14.181], [6.55, 7.018, 16.865], [5.82, 6.742, 21.825], [1.786, 6.27, 17.031], [4.635, 3.263, 18.221], [6.486, 6.266, 14.242], [4.924, 10.165, 18.185], [4.363, 6.759, 18.243], [8.582, 1.491, 20.063], [1.862, 8.488, 21.451], [4.449, 10.239, 20.352], [5.099, 8.938, 15.165], [9.696, 3.241, 20.352], [8.344, 3.041, 16.632], [5.861, 4.985, 19.869], [3.002, 8.731, 16.94], [6.2, 8.855, 12.213], [10.461, 10.082, 17.994], [8.262, 6.737, 21.877], [3.01, 10.238, 21.876], [3.334, 4.989, 20.064], [6.896, 1.632, 16.594], [0.569, 6.74, 21.823], [9.738, 3.142, 18.284], [5.82, 3.238, 21.827], [0.612, 8.487, 19.866], [3.01, 3.238, 21.879], [1.862, 4.988, 21.451], [8.261, 10.238, 21.876], [7.114, 8.487, 21.453], [7.853, 3.874, 14.869], [1.863, 1.486, 21.452], [9.636, 4.754, 16.292], [0.611, 4.989, 19.865], [1.476, 0.578, 16.039], [0.977, 8.204, 17.709], [4.226, 1.015, 15.793], [3.333, 1.49, 20.063], [8.584, 8.488, 20.062], [8.582, 4.99, 20.061], [7.836, 5.876, 15.709], [9.618, 1.499, 16.402], [4.482, 4.86, 15.935], [0.352, 8.083, 13.165], [8.261, 3.24, 21.879], [5.86, 1.48, 19.869], [0.456, 4.912, 17.741], [0.61, 1.48, 19.867], [2.764, 5.675, 15.382], [3.404, 7.058, 14.159], [7.113, 1.487, 21.453], [5.21, 7.487, 13.461], [10.073, 10.234, 15.52], [5.367, 5.093, 17.688], [5.06, 8.367, 17.264], [0.675, 1.638, 17.708], [4.448, 3.24, 20.356], [5.181, 1.496, 17.445], [3.01, 6.738, 21.877], [5.861, 8.486, 19.869], [1.675, 3.316, 17.405], [9.699, 10.239, 20.35], [7.113, 4.988, 21.454], [3.333, 8.488, 20.062], [0.57, 3.24, 21.821], [4.448, 6.74, 20.353], [5.82, 10.24, 21.825], [0.569, 10.239, 21.823], [0.49, 8.535, 15.861], [3.038, 10.005, 15.352], [7.228, 4.56, 17.344], [9.699, 6.739, 20.35], [9.99, 4.269, 13.559], [2.512, 5.024, 12.082], [10.08, 6.801, 18.236], [6.562, 0.141, 13.875], [6.321, 4.056, 13.301], [9.888, 0.842, 13.849], [9.273, 6.493, 14.463], [8.646, 9.052, 14.469]]}, "structure_after_r2SCAN": {"cell_angstrom": [10.5, 10.5, 27.0], "elements": "O O O O Si O O Si O O O Si O O Si O O Si O O O O O O O O O O Si O Si O Si O O Si O Si O O O O Si O Si O O Si O O Si Si Si O O Si O O O O O Si Si O Si Si O Si Si Si O O O O O O O O O O O Hf Hf O Hf Hf O O O O O O O O O O O O O Hf O Hf O Hf O O O Hf O O O O Hf O O O O O Hf O Hf O Hf Hf Hf Hf Hf Hf Hf Hf O O O Hf Hf O O Hf O O O Hf O Hf Ca Ca O Ca Ca O O O", "tags": "10111101010011110011001101001001100010001001010101010111000000010100100111211111222121211122212122222212121112221111221211211111212212222222111211111111", "positions_angstrom": [[1.05, 1.89, 9.768], [8.316, 8.392, 5.299], [5.858, 3.752, 10.876], [2.403, 9.521, 13.32], [9.779, 0.475, 12.258], [8.3, 4.723, 12.117], [6.318, 6.711, 5.121], [4.765, 2.522, 11.342], [1.421, 1.264, 5.375], [6.372, 0.043, 10.229], [6.534, 1.057, 5.8], [5.37, 5.598, 5.812], [3.976, 9.585, 9.991], [4.266, 5.395, 9.631], [9.418, 7.51, 13.504], [9.762, 1.971, 11.655], [9.181, 1.003, 5.441], [1.27, 0.757, 8.672], [8.285, 10.344, 12.039], [9.419, 3.482, 9.486], [0.269, 9.429, 5.575], [5.67, 9.144, 5.607], [8.49, 7.351, 12.173], [3.096, 7.504, 8.688], [2.613, 5.385, 7.416], [6.772, 6.213, 10.48], [7.86, 4.992, 7.977], [8.038, 2.604, 7.158], [5.464, 5.31, 10.734], [3.978, 0.631, 5.576], [2.709, 4.539, 6.031], [9.285, 6.098, 9.981], [2.664, 8.72, 9.655], [3.137, 3.019, 6.329], [5.168, 0.045, 7.873], [8.206, 8.943, 8.2], [1.472, 9.711, 9.183], [0.126, 0.5, 5.958], [1.202, 4.577, 5.439], [2.591, 0.856, 7.745], [3.522, 3.314, 11.878], [9.595, 8.329, 7.621], [6.825, 8.054, 5.882], [4.854, 5.892, 12.142], [2.78, 1.459, 6.244], [4.462, 1.676, 9.97], [8.992, 4.563, 5.637], [8.237, 6.028, 11.229], [10.44, 6.802, 5.647], [5.614, 1.797, 12.531], [10.389, 5.257, 6.12], [1.379, 8.897, 12.248], [3.793, 6.082, 8.256], [0.414, 10.033, 11.591], [0.673, 4.101, 11.329], [7.264, 9.509, 11.072], [3.939, 5.173, 5.144], [8.042, 10.459, 7.634], [7.034, 8.044, 7.511], [0.086, 0.824, 7.571], [4.993, 6.322, 7.213], [9.786, 8.22, 6.006], [7.77, 4.099, 6.627], [8.103, 8.817, 9.829], [9.235, 4.966, 8.846], [4.975, 0.238, 9.463], [6.305, 4.276, 5.969], [5.329, 0.082, 6.25], [0.014, 2.91, 10.53], [7.97, 1.132, 6.522], [10.423, 5.112, 7.754], [2.161, 8.061, 11.075], [1.831, 4.761, 13.938], [6.788, 6.509, 16.829], [5.964, 6.218, 21.563], [1.97, 5.781, 16.835], [4.798, 2.764, 17.922], [6.753, 6.082, 14.197], [5.092, 9.737, 17.977], [4.531, 6.204, 18.012], [8.727, 0.966, 19.8], [2.007, 7.963, 21.189], [4.593, 9.714, 20.09], [5.427, 8.574, 15.211], [9.841, 2.716, 20.09], [8.5, 2.573, 16.323], [6.005, 4.461, 19.607], [3.223, 8.203, 16.93], [6.252, 8.827, 12.216], [10.568, 9.497, 17.712], [8.406, 6.212, 21.615], [3.155, 9.714, 21.614], [3.478, 4.464, 19.802], [6.934, 1.24, 16.115], [0.714, 6.216, 21.561], [9.872, 2.699, 18.033], [5.964, 2.714, 21.565], [0.757, 7.962, 19.604], [3.155, 2.714, 21.617], [2.006, 4.464, 21.189], [8.406, 9.713, 21.613], [7.259, 7.963, 21.19], [7.947, 3.564, 14.661], [2.007, 0.962, 21.189], [9.89, 4.17, 15.954], [0.755, 4.464, 19.603], [1.71, 0.159, 15.957], [1.191, 7.698, 17.489], [4.327, 0.44, 15.498], [3.478, 0.965, 19.801], [8.729, 7.963, 19.8], [8.726, 4.465, 19.799], [8.088, 5.477, 15.607], [9.711, 0.968, 16.324], [4.7, 4.551, 15.61], [0.416, 7.808, 12.955], [8.406, 2.715, 21.617], [6.005, 0.956, 19.607], [0.643, 4.391, 17.476], [0.754, 0.955, 19.605], [3.012, 5.536, 15.161], [3.599, 7.179, 14.205], [7.258, 0.962, 21.191], [5.516, 7.374, 13.477], [10.304, 9.809, 15.38], [5.568, 4.59, 17.42], [5.313, 7.889, 17.21], [0.844, 1.164, 17.509], [4.592, 2.715, 20.093], [5.284, 1.005, 17.11], [3.155, 6.213, 21.615], [6.006, 7.962, 19.607], [1.865, 2.814, 17.278], [9.843, 9.715, 20.088], [7.258, 4.464, 21.191], [3.478, 7.964, 19.8], [0.715, 2.716, 21.559], [4.593, 6.216, 20.09], [5.965, 9.715, 21.563], [0.714, 9.714, 21.561], [1.041, 8.207, 15.571], [3.083, 9.318, 15.2], [7.457, 4.057, 17.16], [9.843, 6.214, 20.088], [10.156, 4.046, 13.409], [2.489, 5.185, 11.8], [10.214, 6.284, 17.927], [6.222, 0.246, 13.939], [6.359, 3.948, 13.21], [10.086, 0.571, 13.824], [9.511, 6.158, 14.364], [8.866, 8.667, 14.502]]}, "run_times": ["melt and quench of 2 cells with the learned potential PET-MAD, 64 runs (152 atoms): 1,801 to 5,402 s each on 4 vCPUs (AMD EPYC, Intel Xeon).", "r²SCAN relaxation, 128 runs (152 atoms): 85 to 883 s each on 16 vCPUs (AMD EPYC, Intel Xeon).", "HSE06 single point, 4 runs (152 atoms): 352 to 643 s each on 16 vCPUs (AMD EPYC, Intel Xeon)."]}